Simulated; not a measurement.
{"formula": "MgAgAu14", "space_group": "P4/mmm", "property": "orbital make-up of the electronic states", "method": {"name": "r²SCAN, with Löwdin's projections of the states", "program": "our DFT code", "known_error": "In our tests on 61 crystals, our DFT code and VASP agreed within 0.05 eV on a centre and 1 point on a share nine times in ten, but another choice of orbitals often changes a share by 10 to 60% of itself, and typically moves a centre by 0.1 eV, or by 0.3 for an early metal's d and 0.7 for a metal's p."}, "notes": ["Our DFT code projects the states on free atoms' orbitals, made orthogonal by Löwdin's method, and our own script averages over energy, so counts and shares are approximate.", "A shell's centre is the mean energy of the middle 80% of its filled states, over all its element's atoms, and its marks are the means around their 10% and 90% points. Its count includes its share of the bonds, so a formally empty shell has one too.", "Energies are from the Fermi level, and states are counted down to −12 eV. A shell may have gaps between its marks, so its centre is a mean and needn't be a level. Weight in a distant band can pull a mark far out, and the centre too.", "Densities of states are of both spins, and are converged to about 5%, except beside narrow peaks and in dips. Those at the Fermi level are averaged over about 0.1 eV, so beside a steep edge they take in its tail.", "These states are calculated without spin–orbit coupling, which would split Au 5d."], "caution": "Some of these results are doubtful; see the notes after them.", "values": {"filled_shells": {"Ag 4d": {"electrons_per_atom": 9.9, "centre_eV": -4.59, "lower_mark_eV": -6.4, "upper_mark_eV": -2.8}, "Au 5d": {"electrons_per_atom": 9.8, "centre_eV": -4.41, "lower_mark_eV": -6.4, "upper_mark_eV": -2.5}}, "states_at_the_fermi_level_per_eV_per_atom": 0.27, "mean_states_per_eV_per_atom_in_ranges_from_the_fermi_level": {"−1.5 to 0 eV": 0.27, "−0.3 to 0 eV": 0.28, "0 to 0.3 eV": 0.28, "0 to 1.5 eV": 0.27}, "shares_at_the_fermi_level_percent": {"Au 5d": 27, "Ag 4d": 1, "the rest": 72}, "states_at_the_fermi_level_per_eV_per_atom_of_its_element": {"Ag 4d": 0.039, "Au 5d": 0.085}}, "structure": {"cell": {"a": 5.807, "c": 8.278}, "sites": [["Mg", "1a", 0, 0, 0], ["Ag", "1c", 0.5, 0.5, 0], ["Au", "1b", 0, 0, 0.5], ["Au", "1d", 0.5, 0.5, 0.5], ["Au", "2e", 0, 0.5, 0.5], ["Au", "2f", 0, 0.5, 0], ["Au", "8r", 0.2482, 0.2482, 0.2468]], "relaxed_in": "r²SCAN", "starting_structure": "a calculated one from the Alexandria database"}, "ground_state": {"method": "r²SCAN", "program": "our DFT code", "energy_above_hull_meV_per_atom": 5, "magnetic_order": "none"}, "notes_on_the_results": {"notes": ["Within 1.5 eV of the Fermi level the density of states, per eV and atom and averaged over about 0.1 eV, is highest (0.31) at +0.35 eV. Within 1.5 eV of the Fermi level it is lowest (0.20) at −0.60 eV.", "The rest of the states lies in shells that aren't named, such as most elements' outer s, or in no orbital, as between the atoms. At the Fermi level it is so large that the named shells are a poor description. Most metals' empty p shells aren't projected on, so their neighbours' counts and shares take in part of that weight."]}, "run_times": {"this_property": ["Our DFT code, r²SCAN single point with density of states (16 atoms, 180 k-points, 1,152-point k-mesh for the density of states): 26 s on 16 vCPUs (AMD EPYC)."]}}